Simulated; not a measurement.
{"formula": "K3AcPu2Te6", "space_group": "C2/m", "property": "electric field gradients and quadrupole couplings", "method": {"name": "r²SCAN+rVV10", "program": "dft", "known_error": "In our tests on 74 crystals, none a known magnet or with a U, 83 quadrupole couplings lay typically 10% from the measured ones, but small ones can be far off, and in four salts with nearly degenerate d orbitals Fe's Mössbauer splittings were mostly 1.6 to 3 times too large."}, "notes": ["The gradients are for atoms at rest. Vzz is the tensor's principal value of largest size. A coupling is the size of eQVzz/h, for the isotope's tabulated quadrupole moment Q (Stone, IAEA, INDC(NDS)-0833, 2021). A site's number counts its element's sites in the structure's order.", "Spin–orbit coupling is left out, which can move the gradients at and beside Pu and Te. In our tests it moved some heavy elements' by next to nothing, and Bi's in Bi₂Se₃ by over half.", "We haven't compared a gradient at Ac with measurement, so the known error doesn't cover it.", "The remaining notes are on the crystal's structure and ground state.", "A partly filled 5f shell has several states in r²SCAN, and a calculation can end in one that is up to 0.1 eV per atom above the lowest, with another gap and another ranking of the magnetic orders.", "With moments on an open 5f shell, the gap in r²SCAN+rVV10 was typically one to two thirds of HSE06's in our tests, both without spin–orbit coupling, which may narrow them.", "r²SCAN+rVV10 can choose the wrong magnetic order, or give one to a crystal that really has none."], "caution": "Some of these results are doubtful; see the notes after them.", "values": {"sites": {"K1": {"Vzz_1e21_V_per_m2": -0.87, "asymmetry": 0.11, "Vzz_axis": "at 23° to its shortest bond (to Te)", "isotope": "39K", "quadrupole_coupling_size_MHz": 1.27, "highest_NQR_line_MHz": 0.637}, "K2": {"Vzz_1e21_V_per_m2": -0.69, "asymmetry": 0.41, "Vzz_axis": "at 44° to its shortest bond (to Te)", "isotope": "39K", "quadrupole_coupling_size_MHz": 1.0, "highest_NQR_line_MHz": 0.516}, "Ac": {"Vzz_1e21_V_per_m2": 7.36, "asymmetry": 0.04}, "Pu": {"Vzz_1e21_V_per_m2": null}, "Te1": {"Vzz_1e21_V_per_m2": 2.9, "asymmetry": 0.9}, "Te2": {"Vzz_1e21_V_per_m2": -3.86, "asymmetry": 0.07}}}, "structure": {"cell": {"a": 8.081, "b": 14.017, "c": 8.494, "beta": 108.52}, "sites": [["K", "2a", 0, 0, 0], ["K", "4g", 0, 0.3368, 0], ["Ac", "2d", 0, 0.5, 0.5], ["Pu", "4h", 0, 0.1672, 0.5], ["Te", "4i", 0.2264, 0, 0.7181], ["Te", "8j", 0.2467, 0.3269, 0.7188]], "relaxed_in": "r²SCAN+rVV10", "starting_structure": "a calculated one from the Alexandria database"}, "ground_state": {"method": "r²SCAN+rVV10", "program": "dft", "energy_above_hull_meV_per_atom": 4, "magnetic_order": "antiferromagnetic", "kind_of_order_is_decided_in_this_method": false}, "notes_on_the_results": {"notes": ["In 10²¹ V/m², Vzz comes out as +7.17 (asymmetry 0.38) at Pu. That isn't given as a value, since the f shell may be partly filled, and this calculation can't be relied on for which of its orbitals are filled.", "The gradients are those of the magnetic state, whose order, uneven filling of the orbitals or slight distortion can give a site a gradient or an asymmetry that the structure's symmetry forbids. Where it makes a site's atoms differ, the largest is given. Vzz runs from −3.86 to +3.22 at Te2. An NQR line leaves out the hyperfine field of that order, which would split it.", "Where the asymmetry is near 1, Vzz's sign and axis say little.", "The remaining notes are on the crystal's structure and ground state.", "The ground state's moments on plutonium are the spins alone, without the orbital moments that spin–orbit coupling brings. The real moments on plutonium, and their order, may be quite different, or they may vanish.", "In its magnetic order, a distortion strains the crystal by up to 0.5%, which is averaged out in the structure that is given.", "The ground state's band edges weren't searched for again with spin–orbit coupling, so its gap with that may be too wide."]}, "run_times": {"this_property": ["r²SCAN+rVV10 single point with electric field gradients, with its SCF unconverged (24 atoms, 72 k-points, spin-polarised): 17 min on 16 vCPUs (Intel Xeon).", "r²SCAN+rVV10 single point with electric field gradients (24 atoms, 72 k-points, spin-polarised): 23 min on 32 vCPUs (Intel Xeon).", "Together these used 17 vCPU-hours."]}}